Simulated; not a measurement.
{"formula": "LaAuSb2", "space_group": "P4/nmm", "property": "relaxed structure and ground state", "method": {"name": "r²SCAN+D3", "program": "dft", "in_general": "The crystal is relaxed with density functional theory in a plane-wave PAW code, using r²SCAN+D3, with spin. That is r²SCAN, a meta-GGA functional, with the D3(BJ) correction for dispersion forces. DFT starts from a learned potential's guess (PET-MAD or PET-OMat) where that lies near the starting structure, and from the starting structure too where the guess goes far. A few collinear magnetic orders are tried wherever a moment survives, and the relaxation keeps the starting symmetry unless such an order lowers it. All this is at 0 K, for perfectly ordered crystals, without zero-point energy, spin–orbit coupling or a Hubbard U. D3 adds an attraction between pairs of atoms, whose strength goes by their elements and their numbers of neighbours. It is used with Becke–Johnson damping and without its three-body term. D4 has one, but its pair terms differ too, since they depend on charges and have other fitted numbers. In the binding between layers, chains or molecules, that difference outweighed the triples in about half of 38 crystals that we compared. For some elements the pairs' strength can change abruptly with the number of neighbours, which put steps of up to 75 meV per atom in the energies of their measured crystals as we scaled the cells. Such steps turned up with Cr, Mn, Fe, Co, Ni, Ge, Mo, Tc, Ru, Pd, In, Sn, W, Re, Tl and Pb, though seldom with some of them."}, "values": {"volume_Å3_per_atom": 25.95, "density_g_per_cm3": 9.27, "formation_energy_eV_per_atom": -0.88, "band_gap_eV": 0.0, "magnetic_order": "none"}, "structure": {"origin_choice": 2, "cell": {"a": 4.428, "c": 10.586}, "sites": [["La", "2c", 0.25, 0.25, 0.255], ["Au", "2a", 0.75, 0.25, 0], ["Sb", "2b", 0.75, 0.25, 0.5], ["Sb", "2c", 0.25, 0.25, 0.8314]], "relaxed_in": "r²SCAN+D3", "starting_structure": "a measured one from the Crystallography Open Database", "before_relaxation": {"space_group": "P4/nmm", "origin_choice": 2, "cell": {"a": 4.436, "c": 10.432}, "sites": [["La", "2c", 0.25, 0.25, 0.2468], ["Au", "2a", 0.75, 0.25, 0], ["Sb", "2b", 0.75, 0.25, 0.5], ["Sb", "2c", 0.25, 0.25, 0.8306]]}}, "measured": ["Measured at an unlisted temperature: a = 4.436 Å and c = 10.432 Å (Journal of Alloys and Compounds 245, 5, 1996; COD 1510213). The relaxed volume is 1.1% larger. In the measured cell, the relaxed fractional coordinates put every atom within 0.09 Å of its measured place."], "notes_on_the_results": {"notes": ["Relaxed LaAuSb₂: space group P4/nmm, 8 atoms in the primitive cell, 25.95 Å³ per atom, 9.27 g/cm³", "Neighbours: La has 8 Sb (4 at 3.26 and 4 at 3.41 Å) and 4 Au at 3.49 Å [distorted cuboctahedron]. Au has 4 Sb at 2.84 Å, 4 Au at 3.13 Å and 4 La at 3.49 Å. Sb1 has 4 Sb at 3.13 Å and 4 La at 3.41 Å. Sb2 has 4 Au at 2.84 Å and 4 La at 3.26 Å.", "Formation energy: −0.880 eV per atom, from double hcp La (space group P6_3/mmc), fcc Au (space group Fm-3m) and rhombohedral Sb (space group R-3m).", "Magnetism: no moments. No lower state came from starting with parallel spins.", "Band gap (r²SCAN+D3): none, so it is a metal. Its electrons could fill whole bands, but these overlap the next by at least 1.03 eV. The density of states at the Fermi level, averaged over about 0.1 eV, is 0.24 per eV per atom."]}, "run_times": {"this_calculation": ["r²SCAN+D3 single point, 5 runs (8 atoms): from 7 s (192 k-points, light settings) to 16 s (75 k-points, spin-polarised) on 4 vCPUs, summing to 52 s.", "r²SCAN+D3 relaxation (8 atoms, 192 k-points, 5 steps): 25 s on 4 vCPUs (Intel Xeon).", "r²SCAN+D3 relaxation (8 atoms, 432 k-points, 4 steps): 7 s on 16 vCPUs (AMD EPYC).", "r²SCAN+D3 single point with band energies (8 atoms, 256 k-points, bands at 121 k-points): 8 s on 16 vCPUs (AMD EPYC).", "s-dftd3, D3 dispersion energies at several volumes (8 atoms): 1 s on 4 vCPUs (AMD EPYC).", "Together these used 9.2 vCPU-minutes."]}}